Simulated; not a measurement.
{"material": "amorphous Y₂O₃", "defect": "Cu in place of Y", "method": "These results are calculated by density functional theory, in the hybrid HSE06 unless a key names another functional. The film is modelled by 6 periodic cells, with no surface, which were chosen from 12 for a low energy and a wide gap. First the learned potential PET-MAD-S 1.6 quenched them from the melt at about 600 K/ps, with springs to keep hot anions from pairing. r²SCAN then aged each by keeping whichever of over 100 local disturbances lowered it, and r²SCAN+rVV10 relaxed it to zero stress. Plain r²SCAN then relaxed its atoms once more. Each site is a random Y atom of a cell. The film only relaxes about the defect, and isn't melted or annealed with it, so an impurity that was there during growth may be bonded otherwise. Our plane-wave PAW DFT code relaxed each charge at fixed volume and spin, first in r²SCAN (500 eV) from distorted starts and from the neighbouring charges' structures, and then in HSE06 (450 eV) from the best of those, and at some sites also from the bond that two holes make in the cell with nothing added, at the k-point (¼, ¼, ¼), with Γ too for the band edges. Spin–orbit coupling and zero-point motion are left out. Charged cells have Kumagai and Oba's correction, and vertical levels that of Gake et al., both in our own code, with the film's dielectric constants from perturbation theory in r²SCAN, at Γ in one to three of its cells. A carrier that is trapped away from the defect gets a point charge of its own, even in a neutral cell. Where such a neutral has one pair and no spin, the defect's point charge is shifted by the dipole of the ions' moves. With a distant carrier the correction is rough, and can be off by more than the error stated below.", "known_error": "In our tests, mostly on vacancies, H and main-group guests in oxides and nitrides, a site's thermodynamic level in HSE06 moved by 0.05 eV in VASP at the same structures (root mean square), by 0.2 in a cell four times as large, and by 0.2 with 60% more starts, which moved a mean of six sites by 0.1. Most hardly moved, and a few by 1 eV or more. Those starts moved HSE06's vertical levels by 0.4 eV, and formation energies in both HSE06 and r²SCAN by 0.2, apart from two sites in Si₃N₄. Where we compared them, HSE06's gaps of such cells lay from about 1.5 eV under measured ones (SiO₂ and AlN) to about 1 over (Nb₂O₅), so whether a level near an edge is in a real film's gap isn't settled.", "check_against_measurements": "In HSE06, eleven vertical levels in amorphous oxides were 0.9 eV from measured absorption, photoemission and detrapping energies (root mean square), which misses our bar of 0.6, though an absorption also has the attraction that these leave out. The error in a change was 1.2 eV, against 2.1 for predicting none. HSE06's thermodynamic levels in two silicate glasses failed against redox potentials in melts: under 80% of pairs were in order, and changes were worse than predicting none. A melt compensates each charge and these cells don't, and the errors follow the defect's charge, by about 1 eV for each unit.", "definitions": "A level is the Fermi level at which two relaxed charges are equal in energy, whatever barrier lies between them. A vertical level keeps the atoms of its first charge, and has no attraction between electron and hole. Each method's edges are its own highest filled and lowest empty levels of the same cell with nothing added. They can be tail states, and they and the film's own traps can lie on the miscoordinated atoms that a fast quench leaves. U is the level at which a charge gains an electron less that at which it loses one. It is given only at sites where every carrier is on or beside the defect, and the spin on the Cu changes in both steps with no bond between anions made or broken, so its mean needn't be the difference of the mean levels. A carrier counts as spread if under about half of it lies in a sphere of 15 atoms' volume. So small a cell can't hold a shallow, hydrogen-like state. A state with no unpaired electron is spin-restricted. Some vertical levels' final states were also tried with two unpaired electrons, of parallel or opposed spins, and the lowest that is on or beside the defect counts. Each method has its own state of each charge, which is the lowest that it found before any correction, except that one with a spread carrier has to be 0.7 eV lower to count, and one with a carrier trapped elsewhere 0.5 eV. Charges that weren't tried can be lower, as the film itself can trap further carriers. A bond is any contact within 0.45 Å of the covalent radii's sum that no third atom bridges at over 80°. But two cations, or two anions, that have two N or O neighbours in common count as bonded only if they share a filled orbital near the gap. Formation energies have the Fermi level at the method's own valence edge, and exchange atoms with fcc Cu and hcp Y. They leave out what the glass itself gained, where undoing the defect shows a gain. If the Cu held all the change, its formal valence would be the charge plus 3. An atom's spin or share is that in its Voronoi cell. Where a state lists contacts between the film's cations, two that have an N or O neighbour in common appear only if they share a filled orbital near the gap. A real bond can be missing from that list.", "charges_tried": ["+1", "0", "−1", "−2"], "site": "6 of 6", "place_angstrom": [10.55, 5.49, 4.78], "bonds_of_the_Y_that_was_there_in_r2scan": "O at 2.18, O at 2.20, O at 2.23, O at 2.26, O at 2.39, O at 2.56 Å", "the_host_cells_atoms_by_number_of_bonds_in_r2scan": {"O": {"3": 6, "4": 49, "5": 8}, "Y": {"5": 8, "6": 24, "7": 10}}, "structure_before_relaxing_made_from_the_r2scan_host": {"lattice_angstrom": [[11.605, -0.215, 0.183], [-0.215, 11.305, 0.391], [0.176, 0.379, 11.772]], "positions_angstrom": {"O1": [-0.41, 0.93, 12.12], "O2": [6.47, 3.55, 2.12], "O3": [4.42, 1.13, 8.62], "O4": [11.68, 0.71, 3.46], "O5": [8.88, 2.9, -0.3], "O6": [1.23, 11.81, 10.19], "O7": [3.0, 3.74, 3.3], "O8": [2.15, 9.4, 5.01], "O9": [9.16, 2.16, 5.66], "O10": [8.47, 10.74, 4.76], "O11": [7.64, 7.24, 1.96], "O12": [4.98, 7.55, 0.39], "O13": [8.04, 4.28, 8.83], "O14": [4.86, 3.92, 7.53], "O15": [8.66, 6.51, 5.47], "O16": [3.49, 5.86, 12.77], "O17": [0.85, 2.41, 6.83], "O18": [4.83, 4.09, 11.11], "O19": [11.3, 9.47, 8.98], "O20": [5.01, 6.1, 3.46], "O21": [5.11, 1.3, 1.24], "O22": [7.23, 9.46, 10.69], "O23": [4.6, -0.33, 10.94], "O24": [2.34, 4.78, 6.67], "O25": [6.36, 1.34, 4.34], "O26": [8.98, 1.95, 2.37], "O27": [11.36, -3.45, 5.2], "O28": [9.47, 0.13, 8.79], "O29": [1.27, 5.85, 9.19], "O30": [10.18, 9.02, 3.08], "O31": [7.47, 10.83, 1.96], "O32": [4.38, 6.94, 6.11], "O33": [2.37, 1.24, 0.44], "O34": [9.74, 6.92, 9.36], "O35": [5.02, 9.41, 8.68], "O36": [10.98, -0.19, 6.25], "O37": [11.0, 2.53, 9.35], "O38": [3.23, 0.76, 3.18], "O39": [2.44, 7.26, 3.02], "O40": [6.64, 6.77, 8.23], "O41": [6.85, 1.7, 10.5], "O42": [1.17, 6.44, 0.11], "O43": [11.4, 6.46, 3.01], "O44": [8.24, 9.14, 7.31], "O45": [4.02, 2.17, 5.59], "O46": [4.13, 6.34, 9.62], "O47": [10.5, 8.8, 11.59], "O48": [11.62, 3.65, 3.72], "O49": [10.12, 5.8, 12.34], "O50": [1.66, 9.56, 1.69], "O51": [8.98, 4.79, 3.36], "O52": [2.45, 3.23, 9.67], "O53": [2.2, -0.04, 7.03], "O54": [4.93, 9.97, 5.59], "O55": [4.92, 9.47, 2.63], "O56": [7.24, 1.13, 7.72], "O57": [1.97, 8.42, 8.15], "O58": [10.48, 4.89, 6.88], "O59": [6.31, 4.12, 5.04], "O60": [6.84, 8.33, 4.67], "O61": [0.95, 3.95, 12.55], "O62": [1.82, 8.77, -0.97], "O63": [6.85, 6.02, 11.0], "Y64": [6.01, 2.39, 6.48], "Y65": [12.11, 10.28, 11.99], "Y66": [0.63, 9.45, 6.77], "Y67": [9.24, 9.2, 9.6], "Y68": [9.89, -0.1, 2.38], "Y69": [11.25, 1.9, 5.21], "Y70": [2.97, 6.59, 7.81], "Y71": [7.95, 2.93, 3.99], "Y72": [4.27, 2.02, 10.8], "Y73": [4.12, 8.07, 4.18], "Y74": [10.21, 3.65, 1.7], "Y75": [6.04, 11.23, 9.72], "Y76": [6.54, 8.94, 1.12], "Y77": [1.57, 5.32, 2.31], "Y78": [12.02, 4.1, 8.07], "Y79": [7.13, 6.16, 3.88], "Y80": [2.92, 10.37, 9.27], "Y81": [4.12, 4.8, 5.22], "Y82": [8.73, 6.05, 7.61], "Y83": [3.48, 10.9, 1.71], "Y84": [4.79, 2.4, 3.14], "Y85": [0.05, 0.7, 8.11], "Y86": [0.46, 7.74, 9.99], "Y87": [3.21, 11.25, 5.59], "Y88": [0.73, 8.62, 3.51], "Y89": [3.0, 2.51, 7.56], "Y90": [2.8, 7.74, 0.74], "Y91": [7.24, 1.73, 0.84], "Y92": [6.44, 10.56, 4.01], "Y93": [8.85, 5.36, 10.76], "Y94": [1.61, 2.08, 2.36], "Y95": [0.57, 1.98, -0.86], "Y96": [9.12, 8.68, 5.16], "Y97": [5.59, 5.66, 12.82], "Y98": [9.82, 7.26, 1.63], "Y99": [5.84, 4.81, 9.26], "Y100": [2.65, 5.15, 10.88], "Y101": [6.04, 8.44, 6.84], "Y102": [8.75, 2.23, 9.43], "Y103": [8.59, 11.41, 6.92], "Y104": [5.78, 7.83, 10.08], "Cu105": [10.55, 5.49, 4.78]}}, "gap_in_hse06_ev": 5.1, "gap_in_r2scan_ev": 4.08, "levels": [{"charges": "+1/0", "above_valence_edge_in_hse06_ev": 2.11, "below_conduction_edge_in_hse06_ev": 2.99, "above_valence_edge_in_r2scan_ev": 0.69, "notes_on_hse06": ["Here a carrier lies mainly on the film's atoms beyond the defect's first neighbours at charge +1, in a trap that the film has anyway or that the defect made."]}, {"charges": "0/−1", "above_valence_edge_in_hse06_ev": 1.1, "below_conduction_edge_in_hse06_ev": 4.0, "above_valence_edge_in_r2scan_ev": 0.85}, {"charges": "−1/−2", "above_valence_edge_in_hse06_ev": 2.79, "below_conduction_edge_in_hse06_ev": 2.32, "above_valence_edge_in_r2scan_ev": 1.95}, {"charges": "+1/−1", "above_valence_edge_in_hse06_ev": 1.61, "below_conduction_edge_in_hse06_ev": 3.5, "above_valence_edge_in_r2scan_ev": 0.77, "notes_on_hse06": ["Here a carrier lies mainly on the film's atoms beyond the defect's first neighbours at charge +1, in a trap that the film has anyway or that the defect made."]}], "vertical_levels": [{"from_charge": "0", "to_charge": "−1", "above_valence_edge_in_hse06_ev": 2.49, "below_conduction_edge_in_hse06_ev": 2.61}, {"from_charge": "−1", "to_charge": "−2", "above_valence_edge_in_hse06_ev": 4.15, "below_conduction_edge_in_hse06_ev": 0.96}, {"from_charge": "−2", "to_charge": "−1", "above_valence_edge_in_hse06_ev": 1.35, "below_conduction_edge_in_hse06_ev": 3.75}], "u_by_charge_in_hse06_ev": {"−1": 1.69}, "states_in_hse06": [{"charge": "+1", "unpaired_electrons": 1, "carriers": "some trapped elsewhere in the film", "lowest_of_the_charges_tried_at_fermi_levels": "below 1.61 eV", "formation_energy_in_r2scan_ev": 8.02, "correction_included_in_hse06_ev": 0.02, "bonds_of_the_added_Cu": "O at 1.98, O at 1.98, O at 2.01, O at 2.08 Å", "new_bonds_between_anions": ["O7–O16 at 1.47 Å"], "atoms_with_most_spin": [{"atom": "Cu105", "spin": 0.69}], "trapped_pairs": [{"what": "two holes, in a new bond", "mainly_on": [{"atom": "O7", "from_the_added_atom_angstrom": 4.7, "bonds": "O at 1.47, Y at 2.41, Y at 2.41, Y at 2.45 Å"}, {"atom": "O16", "from_the_added_atom_angstrom": 5.4, "bonds": "O at 1.47, Y at 2.27, Y at 2.36, Y at 2.40, Y at 2.71 Å"}]}], "other_minima": [{"uncorrected_energy_over_this_in_hse06_ev": 1.06, "unpaired_electrons": 1}, {"uncorrected_energy_over_this_in_hse06_ev": 1.14, "unpaired_electrons": 3}, {"uncorrected_energy_over_this_in_hse06_ev": 1.82, "unpaired_electrons": 3}, {"uncorrected_energy_over_this_in_hse06_ev": 1.86, "unpaired_electrons": 3}], "unpaired_electrons_tried_in_either_method": [1, 3], "starts": {"HSE06": 8, "r²SCAN": 18}, "largest_force_ev_per_angstrom": 0.022, "relaxed_positions_of_atoms_that_moved_over_0.15_angstrom": {"O3": [4.3, 0.99, 8.84], "O4": [11.57, 0.93, 3.53], "O6": [1.11, 11.63, 10.27], "O7": [2.95, 3.82, 3.75], "O9": [8.99, 2.18, 5.63], "O11": [7.64, 7.4, 1.99], "O14": [5.03, 3.76, 7.54], "O15": [8.78, 6.4, 5.32], "O16": [3.41, 4.12, 14.08], "O18": [4.67, 4.11, 11.16], "O19": [11.18, 9.47, 8.83], "O23": [4.51, -0.59, 11.09], "O24": [2.51, 4.8, 6.83], "O25": [6.48, 1.35, 4.21], "O27": [11.36, -3.12, 5.17], "O30": [10.23, 9.06, 2.93], "O34": [9.73, 6.85, 9.16], "O36": [11.01, 0.03, 6.27], "O42": [2.79, 5.83, 0.74], "O43": [11.55, 6.56, 2.64], "O45": [4.21, 2.08, 5.64], "O47": [10.43, 8.75, 11.46], "O48": [11.49, 3.82, 3.7], "O49": [10.26, 5.86, 12.09], "O51": [8.98, 4.9, 3.11], "O56": [7.18, 0.96, 7.69], "O58": [10.6, 4.71, 6.57], "O62": [1.64, 8.47, -0.84], "O63": [6.78, 5.89, 11.05], "Y64": [6.26, 2.37, 6.38], "Y65": [11.99, 10.18, 12.12], "Y66": [0.63, 9.63, 6.7], "Y67": [9.14, 9.23, 9.47], "Y69": [11.18, 2.15, 5.28], "Y71": [7.99, 3.02, 3.86], "Y74": [10.24, 3.74, 1.59], "Y77": [1.57, 5.4, 2.56], "Y80": [2.81, 10.3, 9.4], "Y81": [4.34, 4.87, 5.46], "Y82": [8.81, 5.86, 7.43], "Y86": [0.25, 7.84, 9.71], "Y90": [2.96, 7.97, 0.85], "Y96": [9.14, 8.59, 5.05], "Y97": [5.33, 5.56, 12.81], "Y100": [2.64, 5.04, 10.75], "Cu105": [10.17, 5.1, 4.67]}}, {"charge": "0", "unpaired_electrons": 0, "carriers": "on or beside the defect", "formation_energy_in_r2scan_ev": 8.72, "bonds_of_the_added_Cu": "O at 1.85, O at 1.85, O at 1.87, O at 1.89 Å", "other_minima": [{"uncorrected_energy_over_this_in_hse06_ev": -0.08, "unpaired_electrons": 2, "carriers": "some trapped elsewhere in the film"}, {"uncorrected_energy_over_this_in_hse06_ev": 0.13, "unpaired_electrons": 2}, {"uncorrected_energy_over_this_in_hse06_ev": 0.26, "unpaired_electrons": 0, "carriers": "some trapped elsewhere in the film"}, {"uncorrected_energy_over_this_in_hse06_ev": 0.6, "unpaired_electrons": 0}], "unpaired_electrons_tried_in_either_method": [0, 2], "starts": {"HSE06": 8, "r²SCAN": 16}, "largest_force_ev_per_angstrom": 0.008, "relaxed_positions_of_atoms_that_moved_over_0.15_angstrom": {"O4": [11.54, 0.95, 3.53], "O7": [2.8, 3.64, 3.32], "O9": [8.96, 2.14, 5.67], "O15": [8.8, 6.35, 5.31], "O27": [11.35, -3.12, 5.25], "O36": [10.97, -0.01, 6.31], "O48": [11.15, 3.85, 3.9], "O51": [8.9, 4.85, 3.25], "O58": [10.55, 4.82, 6.5], "O61": [0.87, 3.91, 12.68], "Y69": [11.12, 2.07, 5.32], "Cu105": [10.02, 5.08, 4.71]}}, {"charge": "−1", "unpaired_electrons": 1, "carriers": "on or beside the defect", "lowest_of_the_charges_tried_at_fermi_levels": "above 1.61 eV and below 2.79 eV", "formation_energy_in_r2scan_ev": 9.57, "correction_included_in_hse06_ev": 0.19, "bonds_of_the_added_Cu": "O at 1.91, O at 1.95, O at 1.96, O at 2.40 Å", "atoms_with_most_spin": [{"atom": "Cu105", "spin": 0.75}, {"atom": "O51", "spin": 0.1, "from_the_added_atom_angstrom": 2.0, "bonds": "Cu at 1.96, Y at 2.20, Y at 2.40, Y at 2.42 Å"}], "unpaired_electrons_tried_in_either_method": [1], "starts": {"HSE06": 2, "r²SCAN": 12}, "largest_force_ev_per_angstrom": 0.028, "relaxed_positions_of_atoms_that_moved_over_0.15_angstrom": {"O1": [-0.14, 1.08, 12.4], "O4": [11.61, 0.43, 3.62], "O7": [3.2, 3.92, 3.49], "O15": [8.47, 6.63, 5.54], "O27": [11.34, -3.23, 5.28], "O33": [2.41, 1.12, 0.3], "O43": [11.35, 6.25, 3.2], "O48": [11.8, 3.21, 3.4], "O58": [10.51, 4.92, 6.53], "O61": [1.02, 3.93, 12.39], "Y77": [1.65, 5.13, 2.49], "Y78": [11.99, 4.18, 7.87], "Y88": [0.71, 8.51, 3.6], "Y94": [1.31, 1.71, 2.15], "Cu105": [10.4, 5.48, 4.67]}}, {"charge": "−2", "unpaired_electrons": 0, "carriers": "on or beside the defect", "lowest_of_the_charges_tried_at_fermi_levels": "above 2.79 eV", "formation_energy_in_r2scan_ev": 11.52, "correction_included_in_hse06_ev": 0.56, "bonds_of_the_added_Cu": "O at 1.91, O at 1.94 Å", "other_minima": [{"uncorrected_energy_over_this_in_hse06_ev": 0.09, "unpaired_electrons": 0}], "unpaired_electrons_tried_in_either_method": [0, 2], "starts": {"HSE06": 3, "r²SCAN": 13}, "largest_force_ev_per_angstrom": 0.014, "relaxed_positions_of_atoms_that_moved_over_0.15_angstrom": {"O1": [-0.14, 1.06, 12.42], "O4": [11.59, 0.46, 3.66], "O7": [3.18, 3.91, 3.52], "O15": [8.33, 6.68, 5.63], "O27": [11.32, -3.16, 5.3], "O33": [2.42, 1.13, 0.31], "O43": [11.4, 6.25, 3.16], "O48": [11.78, 3.2, 3.37], "O49": [10.22, 5.8, 12.22], "O51": [8.87, 4.81, 3.07], "O58": [10.58, 4.96, 6.68], "O61": [1.05, 3.93, 12.39], "Y77": [1.63, 5.13, 2.49], "Y88": [0.71, 8.48, 3.62], "Y94": [1.29, 1.72, 2.16], "Y98": [9.86, 7.11, 1.72], "Cu105": [10.89, 5.58, 4.91]}}]}